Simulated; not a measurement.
{"formula": "TlNiRuCl6", "space_group": "P312", "property": "effective masses", "method": {"name": "r²SCAN+U+rVV10 without spin–orbit coupling or phonons, as the bare bands' conductivity masses, averaged over each edge's carriers at 300 K", "program": "The DFT code and BoltzTraP2 26.3.1"}, "notes": ["A carrier's mass is the harmonic mean over directions.", "The distance to the next band is the least at one k-point, among the states within 0.1 eV of the edge.", "The masses are averaged over magnetic domains.", "Spin–orbit coupling on its heavy atoms can change the masses markedly.", "The moments are held in their order, which a real crystal may have lost at 300 K. Another order, even of nearly the same energy, can halve or double a heavy mass.", "These masses can depend strongly on the U, and with the same U two codes differed by a quarter in one of our tests. Real carriers in such a crystal may hop as small polarons, which are left out.", "The remaining notes are on the crystal's structure and ground state.", "The magnetic orders were compared without spin–orbit coupling, which is strong on Ru, and can change which is lowest.", "r²SCAN+U+rVV10 can choose the wrong magnetic order, or give one to a crystal that really has none."], "caution": "Some of these results are doubtful; see the notes after them.", "values": {"electron_mass_mₑ": 5.1, "electron_masses_by_direction_mₑ": {"in the ab plane": 6.7, "along c": 3.4}, "electron_density_of_states_mass_mₑ": 5.1, "effective_density_of_conduction_states_at_300_K_per_cm3": 2.9e+20, "distance_to_the_next_conduction_band_of_its_spin_eV": 1.23, "hole_mass_mₑ": 9.5, "hole_masses_by_direction_mₑ": {"in the ab plane": 9.4, "along c": 9.7}, "hole_density_of_states_mass_mₑ": 9.7, "effective_density_of_valence_states_at_300_K_per_cm3": 7.5e+20, "distance_to_the_next_valence_band_of_its_spin_eV": 0.02}, "structure": {"cell": {"a": 6.16, "c": 7.06}, "sites": [["Tl", "1a", 0, 0, 0], ["Ni", "1d", "1/3", "2/3", 0.5], ["Ru", "1f", "2/3", "1/3", 0.5], ["Cl", "6l", 0.3678, 0.0049, 0.6916]], "relaxed_in": "r²SCAN+U+rVV10 (U = 2.4 eV on Ni)", "starting_structure": "a calculated one from the Alexandria database"}, "ground_state": {"method": "r²SCAN+U+rVV10", "program": "dft", "energy_above_hull_meV_per_atom": 56, "magnetic_order": "antiferromagnetic"}, "notes_on_the_results": {"notes": ["The gap of these bands, 0.54 eV, is well under HSE06's, 1.94, but HSE06 can overstate the gaps of such compounds, so either may be the nearer.", "The real crystal may be a metal, without these band edges.", "The magnetic cell is twice as large as the crystal's primitive cell. That folds the bands, so the next band can be the same one, brought from another wavevector.", "The remaining notes are on the crystal's structure and ground state.", "In its magnetic order, a distortion strains the crystal by up to 0.6% and shifts atoms by up to 0.03 Å, which is averaged out in the structure that is given.", "The crystal has moments on Ru, which has no U, and in our tests on such compounds the gap in r²SCAN+U+rVV10 was typically a third of HSE06's."], "on_the_method": {"known_error": "We have no test on magnets or on bands as narrow as its electrons' and holes', whose masses depend strongly on the functional and the U, and whose real carriers often hop as small polarons."}}, "run_times": {"this_property": ["r²SCAN+U+rVV10 single point with band energies, 4 runs (18 atoms, 96 k-points, spin-polarised): from 89 s (bands at 42 k-points) to 6.0 min (bands at 320 k-points) on 16 vCPUs (Intel Xeon), summing to 15 min.", "BoltzTraP2, band interpolation and Boltzmann transport (18 atoms, 10 bands, 279 irreducible k-points): 4 s on 4 vCPUs (AMD EPYC).", "Together these used 4.0 vCPU-hours."]}}